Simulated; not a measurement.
{"formula": "Au2GeS3", "space_group": "Cmc2_1", "property": "dielectric response", "method": {"name": "r²SCAN perturbation theory for the field, and r²SCAN+rVV10 finite displacements for the vibrations, at 0 K", "program": "dft", "known_error": "In our tests against measurements, in r²SCAN, electronic permittivities over 5, in transition metals' compounds, were typically 16% too high (12 crystals), and static ones under 20 in those compounds were 13% off (10, mostly measured at room temperature)."}, "notes": ["In our tests on crystals that have gaps under 1.5 eV and no Pb or Bi, the electronic permittivity was up to 40% off.", "The indices and the reflectance, at normal incidence, hold well below the gap and above the vibrations, and the polarisability is by Clausius and Mossotti's relation. A single permittivity is a mean over directions, and the single index and the reflectance follow from the mean electronic permittivity. The principal indices are listed lowest first, and the birefringence is their spread.", "Tensors have x along a and y in the plane of a and b, and a Born tensor is that of the atom at its site's listed position, with a row for each direction of the field. An element's sites are numbered in the structure's order.", "The listed frequencies are harmonic, at Γ and transverse, with each degenerate set given once. Stability away from Γ wasn't calculated.", "The static permittivity is for a cell that keeps its shape, so it leaves out any part from a piezoelectric strain.", "The values leave out spin–orbit coupling."], "caution": "Some of these results are doubtful; see the notes after them.", "values": {"static_permittivity": 8.08, "electronic_permittivity": 6.79, "ionic_permittivity": 1.29, "refractive_index": 2.61, "principal_refractive_indices": [2.36, 2.694, 2.747], "birefringence": 0.387, "reflectance_below_the_gap": 0.198, "electronic_polarisability_Å3_per_formula_unit": 21.7, "static_permittivity_tensor": [[6.44, 0, 0], [0, 9.04, 0], [0, 0, 8.75]], "electronic_permittivity_tensor": [[5.57, 0, 0], [0, 7.26, 0], [0, 0, 7.55]], "born_charges_e": [{"site": "Au", "mean": 0.33, "tensor": [[0.19, 0.01, -0.02], [-0.03, 0.34, 0.02], [-0.03, 0.21, 0.47]]}, {"site": "Ge", "mean": 2.94, "tensor": [[2.11, 0, 0], [0, 3.88, 0.96], [0, -0.85, 2.82]]}, {"site": "S1", "mean": -1.74, "tensor": [[-0.71, 0, 0], [0, -2.23, -1.01], [0, -0.71, -2.3]]}, {"site": "S2", "mean": -0.93, "tensor": [[-0.89, 0, 0.01], [0.53, -1.17, -0.13], [0.08, -0.01, -0.73]]}], "infrared_active_frequencies_cm-1": [36, 54, 55, 59, 69, 71, 78, 99, 110, 126, 158, 173, 290, 298, 300, 303, 307, 314, 321, 359, 369, 374, 389, 409, 417], "permittivity_that_each_adds": [0.0, 0.0, 0.0, 0.0, 0.03, 0.03, 0.02, 0.05, 0.14, 0.1, 0.02, 0.06, 0.0, 0.04, 0.1, 0.04, 0.01, 0.02, 0.03, 0.04, 0.06, 0.14, 0.27, 0.02, 0.05], "other_optical_frequencies_cm-1": [47, 51, 68, 85, 91, 278, 311, 387], "highest_polar_longitudinal_frequency_cm-1": 423}, "structure": {"cell": {"a": 11.521, "b": 7.906, "c": 6.072}, "sites": [["Au", "8b", 0.138, 0.0065, 0], ["Ge", "4a", 0, 0.3608, 0.334], ["S", "4a", 0, 0.376, 0.707], ["S", "8b", 0.1629, 0.2192, 0.2584]], "relaxed_in": "r²SCAN+rVV10", "starting_structure": "a calculated one from the Alexandria database"}, "ground_state": {"method": "r²SCAN+rVV10", "program": "dft", "energy_above_hull_meV_per_atom": 49, "magnetic_order": "none"}, "notes_on_the_results": {"notes": ["Light that passes straight through the layers has indices of 2.694 and 2.747, which differ by 0.053. The least direct gap is only 1.44 eV in r²SCAN+rVV10, whose gaps are usually too narrow, so the electronic permittivity and the figures that grow with it may be too large. In our tests r²SCAN's ε∞ was 7% above measurement in GaAs, but 29% in Cu₂O, whose band edge has d states.", "For a field straight across the layers the static permittivity is 6.44. Of the 1.29 that the ions add to the mean permittivity, 0.27 comes from the vibration at 389 cm⁻¹ (kinetic energy 73% S and 26% Ge), 0.14 from that at 374 cm⁻¹ (86% S and 14% Ge) and 0.14 from that at 110 cm⁻¹ (61% S and 33% Ge). The polar vibrations' mean frequency, weighted by what each adds and taken over inverse squares, is 185 cm⁻¹. That leaves out those under 78 cm⁻¹, which together add only 0.06.", "The lowest optical vibration's kinetic energy is 95% Au, and the highest one's 73% S and 27% Ge.", "The remaining notes are on the crystal's structure and ground state.", "Learned potentials relaxed some other structures of this formula and put them higher, and DFT didn't calculate them, so one may still be lower.", "At its size, the gap in r²SCAN+rVV10 is typically 20 to 40% too narrow, by our tests, and can be under half the real one."]}, "run_times": {"this_property": ["r²SCAN+rVV10 finite-difference Γ-point phonons with their ground state (12 atoms, 105 k-points): 84 s on 16 vCPUs (AMD EPYC).", "r²SCAN DFPT permittivity and Born charges with their ground state (12 atoms, 105 k-points, further k-points of its own for the field's response): 47 s on 16 vCPUs (AMD EPYC).", "Together these used 35 vCPU-minutes."]}}